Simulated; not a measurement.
{"formula": "CdSnGeAsP", "space_group": "P1", "property": "Seebeck coefficient against doping and temperature", "of": {"carriers": "holes"}, "method": {"name": "Boltzmann equation at a constant relaxation time, on r²SCAN's bands with spin–orbit coupling", "program": "The DFT code and BoltzTraP2 26.3.1", "known_error": "In our tests on six undoped semimetals at 300 K, it had the wrong sign in four, and missed the measured coefficients by 9 to 177 μV/K. In later tests with the DFT code on ScAs and WSi₂, whose bands overlap by over 1 eV, it had the right signs, and missed their small coefficients by up to 7 μV/K. Our only test on a doped crystal whose bands overlap by over 0.1 eV in r²SCAN was Cu₃SbSe₄, which is really a semiconductor, and there it missed measured coefficients by up to 340 μV/K."}, "notes": ["BoltzTraP2 interpolated the bands from 705 k-points that symmetry leaves distinct, and misses further points near the edges by about 1 meV.", "Each mass is that of one parabolic band with as many holes and the same conductivity or Seebeck coefficient. Those are of the holes alone, and count the undoped crystal's own among them.", "The values without an axis are for grains of all orientations side by side. In so low a symmetry the axes are the conductivity's principal ones, which are found anew at each doping and temperature.", "While one sign of carrier conducts, the coefficient depends on how the relaxation time changes with energy, and not on its length. The second set of values has scattering in proportion to the density of states, which in doped crystals missed measurements by more, nearly always falling short, and sometimes had the wrong sign. Among undoped semimetals it had the measured sign in CoSi, NbP, NbAs, TaAs and ScAs, but on r²SCAN's bands not in Fe₂VAl.", "Doping only moves the Fermi level in the static crystal's bands, which is crude at 10²¹ per cm³. Phonon drag and polarons are left out, and whether the crystal can be so doped or so heated isn't calculated."], "caution": "Some of these results are doubtful; see the notes after them.", "values": {"net_doping_per_cm3": [1e+18, 1e+19, 1e+20, 1e+21], "seebeck_coefficient_microvolt_per_K": {"300 K": [-23, -17, 36, 33], "600 K": [-37, -30, 39, 63], "900 K": [-36, -30, 28, 86]}, "seebeck_coefficient_with_scattering_by_density_of_states_microvolt_per_K": {"300 K": [-15, -9, 37, 1], "600 K": [-12, -8, 26, 11], "900 K": [-10, -8, 13, 21]}, "seebeck_coefficient_by_axis_microvolt_per_K": {"best conducting": {"300 K": [-3, 3, 45, 30], "600 K": [-5, 2, 54, 54], "900 K": [4, 8, 51, 74]}, "second": {"300 K": [-48, -41, 29, 31], "600 K": [-77, -70, 29, 61], "900 K": [-80, -73, 7, 85]}, "third": {"300 K": [-29, -26, 20, 43], "600 K": [-47, -41, 16, 81], "900 K": [-44, -39, 11, 110]}}, "conductivity_over_relaxation_time_1e18_per_ohm_m_s": {"300 K": [6.8, 6.7, 7.5, 58], "600 K": [9.8, 9.7, 10, 56], "900 K": [14, 14, 14, 54]}, "conductivity_over_relaxation_time_by_axis_1e18_per_ohm_m_s": {"best conducting": {"300 K": [9.7, 9.7, 12, 71], "600 K": [13, 13, 15, 69], "900 K": [18, 18, 20, 66]}, "second": {"300 K": [6.3, 6.1, 6.0, 64], "600 K": [9.4, 9.2, 8.6, 61], "900 K": [14, 14, 13, 57]}, "third": {"300 K": [4.4, 4.3, 4.1, 39], "600 K": [6.6, 6.5, 6.3, 39], "900 K": [10, 10, 9.9, 39]}}, "undoped_seebeck_coefficient_microvolt_per_K": {"300 K": -23, "600 K": -38, "900 K": -36}, "undoped_seebeck_coefficient_with_scattering_by_density_of_states_microvolt_per_K": {"300 K": -16, "600 K": -13, "900 K": -10}, "undoped_seebeck_coefficient_by_axis_microvolt_per_K": {"best conducting": {"300 K": -4, "600 K": -5, "900 K": 3}, "second": {"300 K": -48, "600 K": -78, "900 K": -80}, "third": {"300 K": -30, "600 K": -47, "900 K": -44}}, "undoped_conductivity_over_relaxation_time_1e18_per_ohm_m_s": {"300 K": 6.8, "600 K": 9.8, "900 K": 14}, "undoped_conductivity_over_relaxation_time_by_axis_1e18_per_ohm_m_s": {"best conducting": {"300 K": 9.7, "600 K": 13, "900 K": 18}, "second": {"300 K": 6.3, "600 K": 9.4, "900 K": 14}, "third": {"300 K": 4.4, "600 K": 6.6, "900 K": 10}}, "undoped_carriers_of_each_sign_per_cm3": {"300 K": 4.5e+19, "600 K": 6.8e+19, "900 K": 1e+20}, "fermi_level_below_the_valence_band_top_eV": {"300 K": [0.06, 0.07, 0.13, 0.46], "600 K": [0.06, 0.07, 0.12, 0.45], "900 K": [0.07, 0.07, 0.12, 0.43]}, "conductivity_mass_in_electron_masses": {"300 K": [0.5, 0.49, 0.49, 0.49], "600 K": [0.49, 0.49, 0.49, 0.5], "900 K": [0.49, 0.49, 0.49, 0.52]}, "seebeck_mass_in_electron_masses": {"300 K": [0.64, 0.64, 0.62, 1.1], "600 K": [0.67, 0.67, 0.69, 1.1], "900 K": [0.76, 0.76, 0.79, 1.0]}, "highest_power_factor_over_relaxation_time_1e10_W_per_m_K2_s": {"300 K": 6.4, "600 K": 23, "900 K": 41}, "doping_at_that_power_factor_per_cm3": {"300 K": 9e+20, "600 K": 9e+20, "900 K": 9e+20}, "seebeck_coefficient_at_that_power_factor_microvolt_per_K": {"300 K": 34, "600 K": 68, "900 K": 90}, "with_a_coefficient_of_at_least_100_microvolt_per_K": {"highest_power_factor_over_relaxation_time_1e10_W_per_m_K2_s": {"900 K": 39}, "doping_at_that_power_factor_per_cm3": {"900 K": 7e+20}, "seebeck_coefficient_at_that_power_factor_microvolt_per_K": {"900 K": 100}}, "overlap_of_these_bands_eV": 0.16}, "structure": {"cell": {"a": 3.906, "b": 5.083, "c": 6.59, "alpha": 112.63, "beta": 90.16, "gamma": 91.12}, "sites": [["Cd", "1a", 0, 0, 0], ["Sn", "1a", 0.7587, 0.5155, 0.3243], ["Ge", "1a", 0.255, 0.2262, 0.7184], ["As", "1a", 0.2666, 0.8696, 0.3354], ["P", "1a", 0.7656, 0.5148, 0.7161]], "relaxed_in": "r²SCAN", "starting_structure": "a calculated one from the Alexandria database"}, "ground_state": {"method": "r²SCAN", "program": "dft", "energy_above_hull_meV_per_atom": 99, "magnetic_order": "none"}, "notes_on_the_results": {"notes": ["The undoped crystal's own electrons and holes change the coefficient by 10 μV/K or more up to 10²⁰ per cm³ at 300 K, up to 10²⁰ at 600 K and up to 10²⁰ at 900 K, and the second set's often at heavier doping and lower temperature too. Those values, of which some even have their sign reversed, hang on the overlap, and on giving electrons and holes the same relaxation time. r²SCAN can close a real gap. HSE06 gives these bands a gap of 0.04 eV.", "The bands have an overlap of 0.16 eV, against an overlap of 0.13 eV without spin–orbit coupling. A narrow gap or an overlap can change much with the method, and these results with it.", "Within 0.3 eV of their top, the valence bands have maxima at Γ (one valley), at a point near k = (0.01, −0.37, 0.65) (2 valleys, in one spin–orbit branch, 0.23 eV lower) and at a point near k = (0, 0.37, −0.67) (2 valleys, in one spin–orbit branch, 0.26 eV lower). Here k is in the reciprocal axes of the conventional cell. Valleys with a barrier of under 15 meV between them count as one. Where the coupling parts the spins, a valley that is named for a point may lie beside it.", "If the real crystal has a gap, even HSE06 may leave it too narrow or closed, since the structure was relaxed without one, which can move the bonds that set it.", "The undoped values hang on the overlap, and the coefficient above all on the assumption that electrons and holes have the same relaxation time.", "The highest power factor is sought among the dopings of 10¹⁷ to 10²¹ per cm³ that give the coefficient the carriers' own sign, and leave the Fermi level within 0.5 eV of the overlap. At 300, 600 and 900 K its coefficient is under 100 μV/K in size, so the carriers' own conduction of heat would leave a poor thermoelectric.", "The remaining notes are on the crystal's structure and ground state.", "The ground state's bands, in r²SCAN, touch or overlap only slightly, and that functional can close a real gap."]}, "run_times": {"this_property": ["r²SCAN+SOC single point with band energies, 3 runs (5 atoms, 480 k-points): from 61 s (bands at 305 k-points) to 88 s (bands at 264 k-points) on 16 vCPUs (Intel Xeon), summing to 3.6 min.", "BoltzTraP2, band interpolation and Boltzmann transport (5 atoms, 10 bands, 705 irreducible k-points): 21 s on 4 vCPUs (AMD EPYC).", "BoltzTraP2, band interpolation and search for valleys (5 atoms, 10 bands, 705 irreducible k-points): 15 s on 4 vCPUs (AMD EPYC).", "Together these used 61 vCPU-minutes."]}}